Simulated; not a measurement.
{"formula": "CrMn4Co10Ge5", "space_group": "R-3m", "property": "orbital make-up of the electronic states", "method": {"name": "r²SCAN, with Löwdin's projections of the states", "program": "our DFT code", "known_error": "In our tests on 61 crystals, our DFT code and VASP agreed within 0.05 eV on a centre and 1 point on a share nine times in ten, but another choice of orbitals often changes a share by 10 to 60% of itself, and typically moves a centre by 0.1 eV, or by 0.3 for an early metal's d and 0.7 for a metal's p."}, "notes": ["Our DFT code projects the states on free atoms' orbitals, made orthogonal by Löwdin's method, and our own script averages over energy, so counts and shares are approximate.", "A shell's centre is the mean energy of the middle 80% of its filled states, over all its element's atoms, and its marks are the means around their 10% and 90% points. Its count includes its share of the bonds, so a formally empty shell has one too.", "Energies are from the Fermi level, and states are counted down to −12 eV, or −17 for Cr 3d, Ge 4s and Ge 4p. A shell may have gaps between its marks, so its centre is a mean and needn't be a level. Weight in a distant band can pull a mark far out, and the centre too.", "Densities of states are of both spins, and are converged to about 5%, except beside narrow peaks and in dips. Those at the Fermi level are averaged over about 0.1 eV, so beside a steep edge they take in its tail.", "The rest of the states lies in shells that aren't named, such as most elements' outer s, or in no orbital, as between the atoms. Most metals' empty p shells aren't projected on, so their neighbours' counts and shares take in part of that weight.", "The remaining notes are on the crystal's structure and ground state.", "r²SCAN can give a metal moments that are too large, or that the real one lacks, and can choose the wrong order."], "values": {"filled_shells": {"Cr 3d": {"electrons_per_atom": 5.2, "centre_eV": -1.94, "lower_mark_eV": -4.9, "upper_mark_eV": -0.4}, "Mn 3d": {"electrons_per_atom": 5.8, "centre_eV": -2.4, "lower_mark_eV": -4.7, "upper_mark_eV": -0.9}, "Co 3d": {"electrons_per_atom": 8.0, "centre_eV": -1.99, "lower_mark_eV": -4.1, "upper_mark_eV": -0.8}, "Ge 4s": {"electrons_per_atom": 1.4, "centre_eV": -10.06, "lower_mark_eV": -11.4, "upper_mark_eV": -5.4}, "Ge 4p": {"electrons_per_atom": 3.2, "centre_eV": -4.64, "lower_mark_eV": -6.6, "upper_mark_eV": -1.8}}, "states_at_the_fermi_level_per_eV_per_atom": 0.3, "mean_states_per_eV_per_atom_in_ranges_from_the_fermi_level": {"−1.5 to 0 eV": 1.46, "−0.3 to 0 eV": 0.43, "0 to 0.3 eV": 0.26, "0 to 1.5 eV": 0.25}, "shares_at_the_fermi_level_percent": {"Co 3d": 45, "Mn 3d": 21, "Cr 3d": 13, "Ge 4p": 12, "Ge 4s": 2, "the rest": 7}, "states_at_the_fermi_level_per_eV_per_atom_of_its_element": {"Cr 3d": 0.77, "Mn 3d": 0.32, "Co 3d": 0.27, "Ge 4s": 0.024, "Ge 4p": 0.14}}, "structure": {"cell": {"a": 4.021, "c": 49.243}, "sites": [["Cr", "3a", 0, 0, 0], ["Mn", "6c", 0, 0, 0.2], ["Mn", "6c", 0, 0, 0.4], ["Co", "6c", 0, 0, 0.0499], ["Co", "6c", 0, 0, 0.15], ["Co", "6c", 0, 0, 0.2501], ["Co", "6c", 0, 0, 0.3499], ["Co", "6c", 0, 0, 0.4499], ["Ge", "3b", 0, 0, 0.5], ["Ge", "6c", 0, 0, 0.1001], ["Ge", "6c", 0, 0, 0.3002]], "relaxed_in": "r²SCAN", "starting_structure": "a calculated one from the Materials Project"}, "ground_state": {"method": "r²SCAN", "program": "our DFT code", "energy_above_hull_meV_per_atom": 0, "magnetic_order": "ferromagnetic"}, "notes_on_the_results": {"notes": ["Within 1.5 eV of the Fermi level the density of states, per eV and atom and averaged over about 0.1 eV, is highest (2.99) at −1.45 eV. It stays above half of that from −1.88 to −0.73 eV, which reaches beyond those 1.5 eV. Within 1.5 eV of the Fermi level it is lowest (0.18) at +1.20 eV."]}, "run_times": {"this_property": ["Our DFT code, r²SCAN single point with density of states (20 atoms, 10×10×10 k-mesh, 19×19×19 k-mesh for the density of states, spin-polarised): 13 min on 16 vCPUs (Intel Xeon)."]}}